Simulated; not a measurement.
{"formula": "BaMg5Bi4", "space_group": "P-3m1", "property": "point defect", "of": {"defect": "interstitial H"}, "method": {"name": "r²SCAN+rVV10 supercell at one k-point, searched from several starting structures in PBEsol, corrected for its size, and set against HSE06's band edges", "program": "VASP 6.6.1, with our DFT code for the band edges and the permittivity, and pydefect 0.10.1 for the correction", "known_error": "Hydrogen's levels were 0.07 eV from measured ones on average in eight semiconductors; formation energies were 0.5 eV off for Schottky and Frenkel pairs, nearly all in halides, and a like calculation of neutral oxygen vacancies was 0.8 eV off."}, "notes": ["Charges from +1 to −1 were calculated, in a supercell of 60 atoms whose images lie 9.5 Å apart. There, at one mean-value k-point, away from Γ, VASP relaxed twelve defect structures with PBEsol, and then, with r²SCAN+rVV10, the best at each charge that the defect held. A relaxation stops, often at its first step in the second functional, once it is predicted to gain under 4 meV more in the first or 8 meV in the second, and that gain is counted. One that runs out of steps may have up to 50 meV left. The size correction (after Kumagai and Oba) uses a static permittivity of 23 to 24 by axis.", "H₂ is taken as no richer than at 1000 K and 1 bar, and all else is at 0 K.", "Only its likeliest places were calculated, so a lower one may have been missed. Only the nearest neighbours are listed, so longer bonds may be left out.", "The remaining notes are on the crystal's structure and ground state.", "Without spin–orbit coupling, the gap in r²SCAN+rVV10 of a compound of Pb, Bi or Po can be far wider than the real one, as it is in PbTe and Bi₂Te₃.", "With spin–orbit coupling a gap in r²SCAN+rVV10 is usually too narrow, so it needn't be nearer the real one than the gap without."], "values": {"host_band_gap_eV": 0.59, "stable_charges": [1, -1], "transition_levels": [{"charges": "+1/-1", "above_valence_band_eV": 0.39, "below_conduction_band_eV": 0.2}], "formation_energy_with_fermi_level_at_valence_band_top_eV": {"+1": 1.36, "-1": 2.13}, "formation_energy_with_fermi_level_in_mid_gap_eV": 1.65, "growth_for_these_energies": {"favours_the_defect": "most", "chemical_potentials_from_elements_at_0_K_eV": {"H": -0.71}, "in_equilibrium_with": ["H₂ gas at 1000 K and 1 bar"]}}, "structure": {"cell": {"a": 4.756, "c": 15.643}, "sites": [["Ba", "1a", 0, 0, 0], ["Mg", "1b", 0, 0, 0.5], ["Mg", "2d", "1/3", "2/3", 0.2048], ["Mg", "2d", "1/3", "2/3", 0.67], ["Bi", "2d", "1/3", "2/3", 0.3962], ["Bi", "2d", "1/3", "2/3", 0.8581]], "relaxed_in": "r²SCAN+rVV10", "starting_structure": "a calculated one, made by putting other elements into a structure from the Materials Project or the Crystallography Open Database and relaxing it with the learned potential PET-OMat"}, "ground_state": {"method": "r²SCAN+rVV10", "program": "our DFT code", "energy_above_hull_meV_per_atom": 7, "magnetic_order": "none"}, "notes_on_the_results": {"notes": ["Aligned by the mean electrostatic potential, HSE06's valence-band top lies 0.15 eV below r²SCAN+rVV10's, and its conduction-band bottom 0.02 eV below r²SCAN+rVV10's, whose gap is 0.46 eV with the supercell's settings. Spin–orbit coupling is left out, and may narrow that gap by up to about 1 eV. Unless it is said below, a deep level stays put while those edges move, so its depth changes by that edge's shift.", "The level (+1/−1) takes more than one electron at once (negative U), and there the charge 0 lies 0.20 eV higher by a hydrogen-like estimate.", "At a charge of +1, it has 1 Bi at 1.91 Å and 2 Mg at 1.98 Å. At a charge of −1, it has 2 Mg at 1.87 to 1.91 Å, and 2 Mg atoms have moved 0.7 to 0.9 Å towards it."]}, "run_times": {"this_property": ["Our DFT code, r²SCAN single point, 2 runs (10 atoms): 6 s (36 k-points) and 8 s (144 k-points) on 4 vCPUs (AMD EPYC).", "Our DFT code, r²SCAN single point with band energies (10 atoms, 98 k-points, bands at 76 k-points): 11 s on 16 vCPUs (AMD EPYC).", "Our DFT code, r²SCAN single point with band energies, 3 runs (10 atoms, 98 k-points): from 8 s (bands at 5 k-points) to 12 s (bands at 26 k-points) on 4 vCPUs (AMD EPYC), summing to 31 s.", "Our DFT code, HSE06 single point with band energies (10 atoms, 72 k-points, bands at 1 k-point): 69 s on 16 vCPUs (AMD EPYC).", "Our DFT code, r²SCAN single point with band energies (10 atoms, 72 k-points, bands at 4 k-points): 5 s on 4 vCPUs (AMD EPYC).", "Our DFT code, r²SCAN DFPT Γ-point phonons, permittivity and Born charges with their ground state (10 atoms, 144 k-points, 1,125-point k-mesh for the density and further k-points of its own for the field's response): 2.6 min on 16 vCPUs (AMD EPYC).", "pydefect, finite-size charge corrections, 12 runs: 2 to 4 s each on 4 vCPUs, summing to 28 s.", "Its runs, timed or not, include those on the perfect crystal, and any on an element, but not those behind its hull of competing phases."]}}